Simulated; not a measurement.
{"formula": "Cu2InSnSe4", "space_group": "I-42m", "property": "electric field gradients and quadrupole couplings", "method": {"name": "r²SCAN+rVV10", "program": "dft", "known_error": "In our tests on 74 crystals, 83 quadrupole couplings of various elements lay typically 10% from the measured ones, and within 25% four times in five, though small ones can be far off."}, "notes": ["The gradients are for atoms at rest. Vzz is the tensor's principal value of largest size. A coupling is the size of eQVzz/h, for the isotope's tabulated quadrupole moment Q (Stone, IAEA, INDC(NDS)-0833, 2021).", "Spin–orbit coupling is left out, which can move the gradients at and beside In and Sn. In our tests it moved some heavy elements' by next to nothing, and Bi's in Bi₂Se₃ by over half."], "caution": "Some of these results are doubtful; see the notes after them.", "values": {"sites": {"Cu": {"Vzz_1e21_V_per_m2": -0.48, "asymmetry": 0.0, "Vzz_axis": "along c", "isotope": "63Cu", "quadrupole_coupling_size_MHz": 2.54, "highest_NQR_line_MHz": 1.27}, "In": {"Vzz_1e21_V_per_m2": -3.1, "asymmetry": 0.0, "isotope": "115In", "quadrupole_coupling_size_MHz": 57.9, "highest_NQR_line_MHz": 9.65}, "Sn": {"Vzz_1e21_V_per_m2": 0.82, "asymmetry": 0.0}, "Se": {"Vzz_1e21_V_per_m2": -13.7, "asymmetry": 0.66}}}, "structure": {"cell": {"a": 5.926, "c": 11.44}, "sites": [["Cu", "4d", 0, 0.5, 0.25], ["In", "2a", 0, 0, 0], ["Sn", "2b", 0, 0, 0.5], ["Se", "8i", 0.241, 0.241, 0.1445]], "relaxed_in": "r²SCAN+rVV10", "starting_structure": "a calculated one from the Alexandria database"}, "ground_state": {"method": "r²SCAN+rVV10", "program": "dft", "energy_above_hull_meV_per_atom": 85, "magnetic_order": "none"}, "notes_on_the_results": {"notes": ["By Löwdin's projections, Cu's d orbitals hold 9.80 electrons, and dxy + dx²−y² − (dxz + dyz)/2 − dz² is −0.05, with z along the axis of Vzz. These counts move charge from anions to cations, so they compare only between sites with like neighbours, and to about 0.03 electron. A positive imbalance makes Vzz more positive, but uneven p orbitals, which aren't counted, often outweigh it.", "At In, Sn and Se, a coarser mesh of k-points may change the gradient by up to a quarter, or by 0.04 × 10²¹ V/m² where it is small."]}, "run_times": {"this_property": ["r²SCAN+rVV10 single point with electric field gradients, 2 runs (8 atoms): 17 s (972 k-points) and 25 s (2,025 k-points) on 16 vCPUs (AMD EPYC).", "r²SCAN+rVV10 single point (8 atoms, 432 k-points): 35 s on 4 vCPUs (AMD EPYC).", "Together these used 14 vCPU-minutes."]}}